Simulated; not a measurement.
{"formula": "Mg4CdS5", "space_group": "I-4m2", "property": "lattice thermal conductivity", "of": {"temperature_K": 600}, "method": {"name": "the phonons' Boltzmann equation with three-phonon, four-phonon and isotope scattering, and wave-like tunnelling between branches, on forces from r²SCAN", "program": "The DFT code, phono3py 4.13 and FourPhonon 1.3, with our own scripts for the force constants", "known_error": "In our test of r²SCAN near 300 K on 44 crystals that are bonded in three dimensions, it lay typically 13% above single crystals' measured values and 50% above polycrystals', and one in ten was off by a factor of 2."}, "notes": ["Mg and Cd are ordered here on sites with like surroundings, over which a real sample may mix them at random. The conductivity is the ordered model's. Scattering by disorder is left out, so the disordered alloy's may be several times lower, above all where it mixes unlike masses.", "The conductivity is a mean over directions, for the perfect lattice as it is at 0 K, whether or not that survives to this temperature.", "The force constants were fitted to the forces in 128 randomly displaced supercells, with Born charges found by perturbation theory with r²SCAN.", "The strongest bonds set the cubic forces' share, which says little of a loosely held atom.", "The carriers' medians are weighted by the heat that each mode carries, and that of the free path needn't be the product of the other two. These medians follow whichever modes still carry the heat, so more scattering can raise them.", "The carriers' speed along a direction is only its part that way, and the figures that name no direction are of the mean.", "Branches are counted from the lowest at each wavevector.", "The phonons' mesh has 1,014 wavevectors, and a listed mode's share of the heat is that of all its equivalent wavevectors together. The modes nearest Γ also stand for the longer waves that the mesh misses, so their shares, and those of the lowest frequencies, depend on the mesh. The four-phonon rates are sampled at random, so the lifetime and share of a mode that is scattered mostly that way can be far off.", "Tunnelling between branches is in the conductivity, and is left out of the shares of the heat and of the medians.", "The grains' walls are taken to scatter every phonon. The values by axis within one grain have the bulk crystal's tunnelling.", "An element's sites are numbered in the order in which the structure lists them.", "Wavevectors q are in the reciprocal axes of the conventional cell.", "The remaining notes are on the crystal's structure and ground state.", "The gap in r²SCAN is typically 20 to 30% too narrow, by our tests."], "structure": {"cell": {"a": 4.037, "c": 28.479}, "sites": [["Mg", "4e", 0, 0, 0.2009], ["Mg", "4e", 0, 0, 0.3974], ["Cd", "2a", 0, 0, 0], ["S", "2c", 0, 0.5, 0.25], ["S", "4f", 0, 0.5, 0.054], ["S", "4f", 0, 0.5, 0.6518]], "relaxed_in": "r²SCAN", "starting_structure": "a calculated one, made by putting other elements into a structure from the Materials Project or the Crystallography Open Database and relaxing it with the learned potential PET-OMat"}, "values": {"conductivity_W_per_m_K": 5.4, "conductivity_by_axis_W_per_m_K": {"a": 6.7, "b": 6.7, "c": 2.8}, "isotopically_pure_conductivity_W_per_m_K": 5.5, "conductivity_in_100_nm_grains_W_per_m_K": 3.8, "conductivity_by_axis_within_one_100_nm_grain_W_per_m_K": {"a": 5.1, "b": 5.1, "c": 1.2}, "frequency_below_which_heat_is_carried_in_100_nm_grains_cm-1": {"50%": 100, "90%": 187}, "percent_of_heat_by_the_lowest_three_branches_in_100_nm_grains": 29, "lattice_thermal_diffusivity_mm2_per_s": 3.1, "isochoric_heat_capacity_MJ_per_m3_K": 1.73, "heat_carriers": {"median_free_path_nm": 16, "median_speed_km_per_s": 2.7, "median_lifetime_ps": 6.3, "percent_of_heat_capacity_that_carries_half_the_heat": 3.2}, "heat_carriers_along_the_best_direction": {"median_speed_km_per_s": 2.1, "median_lifetime_ps": 5.4, "percent_of_heat_capacity_that_carries_half_the_heat": 2.9}, "heat_carriers_along_the_worst_direction": {"median_speed_km_per_s": 2.8, "median_lifetime_ps": 54, "percent_of_heat_capacity_that_carries_half_the_heat": 0.05}, "frequency_below_which_heat_is_carried_cm-1": {"50%": 76, "90%": 165}, "percent_of_heat_by_frequency_cm-1": {"0 to 25": 21, "25 to 50": 20, "50 to 75": 9, "75 to 100": 12, "100 to 125": 15, "125 to 150": 10, "150 to 175": 6, "175 to 200": 2, "200 to 225": 1, "over 225": 5}, "percent_of_heat_by_branch": {"1": 15, "2": 20, "3": 12, "4": 9, "5": 7, "6": 6, "7 to 30": 33}, "modes_that_carry_the_most_heat": [{"branch": 2, "at": "q = (1/13, 0, 0)", "equivalent_wavevectors": 4, "frequency_cm-1": 23, "speed_km_per_s": 3.5, "lifetime_ps": 89, "percent_of_heat": 3.3}, {"branch": 2, "at": "q = (1/13, 0, 1/3)", "equivalent_wavevectors": 8, "frequency_cm-1": 19, "speed_km_per_s": 2.9, "lifetime_ps": 84, "percent_of_heat": 3.2}, {"branch": 3, "at": "q = (1/13, 0, 0)", "equivalent_wavevectors": 4, "frequency_cm-1": 36, "speed_km_per_s": 4.8, "lifetime_ps": 40, "percent_of_heat": 2.7}, {"branch": 3, "at": "q = (0, 0, 1/3)", "equivalent_wavevectors": 2, "frequency_cm-1": 20, "speed_km_per_s": 5.2, "lifetime_ps": 140, "percent_of_heat": 2.7}, {"branch": 2, "at": "q = (0, 0, 1/3)", "equivalent_wavevectors": 2, "frequency_cm-1": 13, "speed_km_per_s": 3.2, "lifetime_ps": 280, "percent_of_heat": 2.1}, {"branch": 1, "at": "q = (0, 0, 1/3)", "equivalent_wavevectors": 2, "frequency_cm-1": 13, "speed_km_per_s": 3.2, "lifetime_ps": 280, "percent_of_heat": 2.1}, {"branch": 1, "at": "q = (1/13, 0, 1/3)", "equivalent_wavevectors": 8, "frequency_cm-1": 18, "speed_km_per_s": 2.5, "lifetime_ps": 56, "percent_of_heat": 1.6}, {"branch": 1, "at": "q = (1/13, 1/13, 1/3)", "equivalent_wavevectors": 8, "frequency_cm-1": 23, "speed_km_per_s": 2.9, "lifetime_ps": 45, "percent_of_heat": 1.6}], "heat_capacity_weighted_anharmonic_linewidth_percent_of_frequency": 2.5, "that_linewidth_without_four_phonon_scattering_percent": 1.3, "cubic_forces_at_classical_thermal_displacements_percent_of_harmonic": 29, "four_phonon_percent_of_heat_carrying_phonons_scattering": 22, "tunnelling_percent_of_conductivity": 4}, "ground_state": {"method": "r²SCAN", "program": "dft", "energy_above_hull_meV_per_atom": 27, "magnetic_order": "none"}, "notes_on_the_results": {"notes": ["The conductivity would be 31% higher without four-phonon scattering, and 4% lower in the relaxation-time approximation.", "Our own correction for the longest sound waves, which phono3py's mesh samples poorly, gives 7% of the conductivity.", "Tunnelling isn't calculated again for the mean values without four-phonon scattering, with one isotope of each element and in grains, but is held at 0.21 W/(m K).", "By the fitted force constants, the lowest optical mode at Γ is 56 cm⁻¹, moving the atoms mostly perpendicular to c, with 51% of its kinetic energy on Cd, 30% on S (12% on S3 and 10% on S2) and 19% on Mg (15% on Mg1); and the lowest mode of the waves that double the cell, at the zone-boundary point q = (0, 0, 1), is 32 cm⁻¹, moving the atoms mostly perpendicular to c, with 63% of its kinetic energy on Cd, 27% on S (18% on S2) and 10% on Mg. Under 40 cm⁻¹ the fit can be off by tens of cm⁻¹, and can hide a weak instability.", "A separate calculation of its harmonic spectrum, by frozen waves, found no imaginary mode at its own wavevectors.", "The remaining notes are on the crystal's structure and ground state.", "Another structure of this formula, one from Alexandria in space group P3m1, lies 6 meV per atom below the crystal."]}, "run_times": {"this_property": ["Drawing of randomly displaced supercells: 2 s on 4 vCPUs (Intel Xeon).", "r²SCAN single point, 76 runs: from 8 s (40 atoms, 2×2×2 k-mesh) to 21 s (50 atoms, 18 k-points) on 16 vCPUs, summing to 14 min.", "r²SCAN single point, 56 runs: from 16 s (30 atoms, 12 k-points) to 25 s (40 atoms, 6 k-points) on 4 vCPUs (AMD EPYC), summing to 19 min.", "r²SCAN DFPT permittivity and Born charges with their ground state (10 atoms, 49 k-points, further k-points of its own for the field's response): 43 s on 4 vCPUs (AMD EPYC).", "phono3py and FourPhonon, phonon Boltzmann transport with three-phonon scattering and randomly sampled four-phonon processes, after a fit of force constants to given forces (10 atoms, 1,014 three-phonon q-points): 4.4 min on 16 vCPUs (AMD EPYC).", "Together these used 6.2 vCPU-hours."]}}